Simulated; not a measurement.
{"property": "capture of carriers at a defect's level", "host": "4H-SiC", "formula": "SiC", "space_group": "P6_3mc", "defect": "an interstitial Ir", "symbol": "Ir_i", "level": "(+1/0)", "series": ["Capture at the levels of Ir_i in 4H-SiC", "Capture at the (+1/0) level of Ir_i in 4H-SiC, alone and with a neighbouring defect", "Capture at the (+1/0) level of interstitials in 4H-SiC", "Capture at the (+1/0) level of interstitial Ir, in several hosts"], "method": "Every value is calculated by DFT, and not measured, in our plane-wave PAW DFT code. Each is under its method's name: the screened hybrid HSE06; DD-r²SCAN, which is r²SCAN with a share of 1/ε∞ = 0.151 of unscreened exact exchange; the middle-range hybrid HISS; or plain r²SCAN, whose gap is too narrow. The cell has 160 sites, on r²SCAN's lattice, with a shifted 2×2×2 k-mesh and smooth cutoffs centred on 390 eV (HSE06 and HISS) and 570 eV (DD-r²SCAN and r²SCAN). Each charge's start came from a search of many sites, shapes and spins in r²SCAN and HSE06. HSE06 relaxed those starts. To find two states that a downhill path joins, one charge's structure is then given the other charge and relaxed. Each method relaxed both states at those spins, and followed each along the line through the minima, with closed shells kept unpolarised. Lower electronic states were searched for at both minima's structures, and not at the other points. The points take a looser SCF tolerance than the default, which moved a test's energy by under 0.2 meV. Where the carrier leaves its orbital on the defect, the difference of the two curves is extended as a straight line. Levels have Kumagai and Oba's correction (Phys. Rev. B 89, 195205), and count from that method's own band edges. The ions beyond the cell are added, as a second vibration that a point charge displaces, to the relaxation energies, Huang–Rhys factors, light, barriers and cross-sections. Cross-sections follow Alkauskas, Yan and Van de Walle (Phys. Rev. B 90, 075202), on each method's anharmonic curves. All take HSE06's electron–phonon coupling with the bands within 26 meV of the edge, uncorrected for the cell's charge, and a point charge's Sommerfeld factor at HSE06's harmonic mean mass. That analysis is by our own code. There is no spin–orbit coupling, dispersion term, vibrational entropy or narrowing of the gap by vibrations.", "lab_check": {"result": "This kind missed most of the marks that were set before it was compared with measurements. Only its levels passed. The figures are HSE06's, mostly for Si, Ge and GaN, and no gate oxide or silicon nitride was checked.", "levels": "Passed in HSE06 and DD-r²SCAN, and missed in the other two. 55 of 57 were found, and missed by 0.13 eV on average (10% of the gap), and by up to 0.67. DD-r²SCAN's missed by 0.13, HISS's by 0.18 and r²SCAN's by 0.28. Differences within a host missed by 0.14 eV, which is 90% of their mean size, though those over 0.2 eV had the right sign in 93% of pairs. The only three in oxides (Ga₂O₃ and ZnO) were all about 0.4 eV too shallow (34 to 71% of their depth). HSE06's gaps of GaN and AlN are 8% too narrow, and the other hybrids' 5 to 16% too wide. Oxides' gaps may be further off.", "relaxation_energies": "Missed. 20 were too large by 0.17 eV on average (53% of the measured mean), as an offset and not a factor, and the other hybrids' were larger still. In GaN about 0.07 eV of that comes from how the measured ones are defined. Changes within a host were good to 28%, and those over 0.1 eV had the right sign in 96% of pairs. Ten phonon energies were 37% too low, largely as they leave out the ions beyond the cell.", "light": "Missed. All 16 energies were too low, by 0.45 eV on average (17%; DD-r²SCAN's missed by 12% and HISS's by 11%) and by up to 1.3 in ZnO, though changes over 0.2 eV within a host all had the right sign. Ten widths in GaN were within 11% on average, but their order was unreliable.", "cross_sections": "Missed badly. 30 of 44 got a value. The 16 that release under three times their relaxation energy were off by a median factor of 10, and by up to 10⁵. The other 14 were off by a median factor of about 6,000, and by up to 10¹⁰ or more, nearly all too low, as were all 7 at attractive centres.", "barriers": "Missed. The cross-sections' own had a value for only 11, which missed by 0.02 eV on average, or as much as their size. Of the 16 classical barriers on the curves, 8 were under 0.1 eV, and the rest were 0.12 to 2.3 eV. So a high barrier or a small cross-section here doesn't show that the real capture is slow."}, "known_error": "A random sample, of 69 levels of 25 defects, was repeated in HSE06 in a cell about twice as large, at one k-point. In gaps over 2 eV the levels moved by 0.3% of the gap on average, the relaxation energies by 1.5% of their mean and the barriers by 5% of theirs. In narrower gaps those were 1.3%, 7% and 27%, the last mostly in a few cases. Cross-sections typically moved under twofold, but at worst by over 10⁵ (in Ge). By the later, fuller set of those repeats, about one in nine distances between the minima, and one in seven Huang–Rhys factors, moved by 10% or more. Searching 26 crossings in all coordinates changed their barriers by about 20% of their mean, and lowered 5 by over 0.1 eV. In a small cell, VASP's HSE06 repeated 172 sums of the two relaxation energies to 0.3% of their mean in the wider gaps, and to 0.5% in the narrower. In one more it ended in another electronic state, and was 55% higher. A barrier that rests on an extended curve is rough. Searching 47 defects again, with three times the random moves, found a state that was over 0.1 eV lower at 5 of their 154 stable charges (3%), all in oxides.", "definitions": "Q is the mass-weighted distance along the straight line from the higher charge's minimum (x = 0) to the lower's (x = 1). A charge's relaxation energy is its energy at the other's structure above its own minimum. Its phonon energy is from the cell's curvature along Q about that minimum, and its Huang–Rhys factor counts the phonons in its relaxation. A barrier on the curves is the least classical energy at which the two states meet, with the carrier at its band's edge. Tunnelling or a crossing off the line can make a real activation energy far lower, and a repulsive centre's field adds to it. Marcus's is (released − λ)²/4λ, for the mean relaxation energy λ, where the two are within twofold. A capture is inverted if it releases more than the final charge's relaxation energy. Light's energies are vertical ones, between the level and that band's edge. They're given where they lie in the gap and both charges keep the carrier on the defect, and don't show that it glows. A width is at half height, for a Gaussian. It takes one vibration along the line for all those in the cell, and so is narrower than they would give wherever soft and stiff ones both take part. A cross-section is for direct capture by many phonons alone, into one final structure, and is the coefficient over √(3kT/m), with the density-of-states mass. It leaves out capture through excited or hydrogen-like states, other vibrations, Auger capture and light, so a real one can be far larger. The carrier is taken to be in its band, though many oxides trap holes by themselves. A host's atom between the sites, with an empty site beside it, has sometimes just swung aside by about 1 Å, with its bonds whole. A small v is a vacancy.", "notes_with_values_in_HSE06_unless_they_name_another_method": ["Some of these results are doubtful; see the notes after them."], "band_gap_eV": {"HSE06": 3.14, "DD-r²SCAN": 3.5, "HISS": 3.68, "r²SCAN": 2.61}, "level_above_valence_band_eV": {"HSE06": 1.79, "DD-r²SCAN": 1.87, "HISS": 2.12, "r²SCAN": 1.36}, "distance_between_the_minima_u½Å": {"HSE06": 3.3, "DD-r²SCAN": 3.32, "HISS": 3.16, "r²SCAN": 3.48}, "longest_move_of_an_atom_Å": {"HSE06": 0.4, "DD-r²SCAN": 0.4, "HISS": 0.39, "r²SCAN": 0.42}, "part_of_each_relaxation_energy_from_ions_beyond_the_cell_eV": 0.09, "states": [{"charge": 1, "net_spin_μB": 0, "structure_in_HSE06": "One Ir lies between the sites, with 3 C at 1.81 to 2.14 Å and 4 Si at 2.17 to 2.47 Å. Of the host's other atoms, these have drawn apart: Si–C from 1.88 to 2.67 Å and Si–C from 1.88 to 2.64 Å.", "relaxation_energy_eV": {"HSE06": 0.76, "DD-r²SCAN": 0.77, "HISS": 0.83, "r²SCAN": 0.7}, "phonon_energy_meV": {"HSE06": 26, "DD-r²SCAN": 26, "HISS": 27, "r²SCAN": 25}, "Huang_Rhys_factor": {"HSE06": 27.0, "DD-r²SCAN": 27.0, "HISS": 28.0, "r²SCAN": 25.0}}, {"charge": 0, "net_spin_μB": 1, "structure_in_HSE06": "One Ir lies between the sites, with 3 C at 1.93 to 2.15 Å and 5 Si at 2.14 to 2.60 Å. Of the host's other atoms, these have drawn apart: Si–C from 1.88 to 2.87 Å.", "relaxation_energy_eV": {"HSE06": 0.54, "DD-r²SCAN": 0.56, "HISS": 0.57, "r²SCAN": 0.52}, "phonon_energy_meV": {"HSE06": 26, "DD-r²SCAN": 26, "HISS": 27, "r²SCAN": 26}, "Huang_Rhys_factor": {"HSE06": 18.0, "DD-r²SCAN": 19.0, "HISS": 19.0, "r²SCAN": 17.0}}], "electron_capture": {"reaction": "Ir_i(+1) + e⁻ → Ir_i(0)", "centre": "attractive", "energy_released_eV": {"HSE06": 1.35, "DD-r²SCAN": 1.63, "HISS": 1.56, "r²SCAN": 1.24}, "barrier_on_the_curves_eV": {"DD-r²SCAN": "not found, as the level stops moving", "HISS": "not found, as the level stops moving"}, "Marcus's_barrier_eV": {"HSE06": 0.19, "DD-r²SCAN": 0.36, "HISS": 0.26, "r²SCAN": 0.16}, "emitted_light_eV": {"HSE06": 0.81, "DD-r²SCAN": 1.08, "HISS": 0.98, "r²SCAN": 0.72}, "its_width_at_0_K_eV": {"HSE06": 0.29, "DD-r²SCAN": 0.29, "HISS": 0.3, "r²SCAN": 0.28}, "absorbed_light_that_frees_the_carrier_eV": {"HSE06": 2.11, "DD-r²SCAN": 2.4, "HISS": 2.39, "r²SCAN": 1.95}, "doubts_on_the_cross_section": "With the coupling at Ir_i(+1) instead, HSE06 gives 9.4e-20 cm². An attractive centre often captures much faster through its hydrogen-like states.", "direct_multiphonon_cross_section_at_300_K_cm²": {"HSE06": 1.3e-18, "r²SCAN": 5.8e-18}, "in_HSE06": {"coupling_eV_per_u½Å": 0.01, "coupling_taken_at": "Ir_i(0)", "Sommerfeld_factor_at_300_K": 9.5, "coefficient_at_300_K_cm³_per_s": 2.6e-11, "cross_section_cm²": {"150 K": 1.6e-18, "450 K": 1.6e-18}, "its_activation_energy_near_300_K_eV": 0.0}}, "hole_capture": {"reaction": "Ir_i(0) + h⁺ → Ir_i(+1)", "centre": "neutral", "energy_released_eV": {"HSE06": 1.79, "DD-r²SCAN": 1.87, "HISS": 2.12, "r²SCAN": 1.36}, "barrier_rests_on_an_extended_curve_in": "HSE06, HISS and r²SCAN", "barrier_on_the_curves_eV": {"HSE06": "0.8 to 1.4, by where the extension begins", "DD-r²SCAN": "not found, as the level stops moving", "HISS": "1.0 to 1.8, by where the extension begins", "r²SCAN": "0.3 to 0.6, by where the extension begins"}, "Marcus's_barrier_eV": {"HSE06": 0.5, "DD-r²SCAN": 0.55, "HISS": 0.71, "r²SCAN": 0.23}, "emitted_light_eV": {"HSE06": 1.03, "DD-r²SCAN": 1.1, "HISS": 1.29, "r²SCAN": 0.66}, "its_width_at_0_K_eV": {"HSE06": 0.34, "DD-r²SCAN": 0.34, "HISS": 0.37, "r²SCAN": 0.31}, "absorbed_light_that_frees_the_carrier_eV": {"HSE06": 2.33, "DD-r²SCAN": 2.42, "HISS": 2.7, "r²SCAN": 1.89}, "no_cross_section": "The curves give none."}, "agreement_between_methods": {"the_level_lies": {"in the gap's upper half": "HSE06, DD-r²SCAN, HISS and r²SCAN"}, "the_electron's_capture_is": {"inverted": "HSE06, DD-r²SCAN, HISS and r²SCAN"}, "the_hole's_capture_is": {"inverted": "HSE06, DD-r²SCAN, HISS and r²SCAN"}, "range_of_λ_among_the_hybrids_as_percent_of_its_mean": 8}, "atoms_in_HSE06": {"orbital_that_takes_the_carrier": "By Löwdin's projections at x = 0.5 and one k-point, which can make like atoms differ, it has 34% on C1 (mostly p) and 25% on Ir1 (mostly d), and 4% on the half of the atoms that is furthest from the defect.", "bonds_and_near_distances_that_change_most_Å_from_+1_to_0": ["Si2–C1 2.642 → 2.072", "Si4–Ir1 2.738 → 2.596", "Si3–Ir1 2.453 → 2.323", "C1–Ir1 1.811 → 1.926", "C3–Ir1 2.144 → 2.058", "C2–Si2 1.992 → 2.066"], "columns": "atom | place at x = 0, in Å from the defect's middle | move to x = 1, in Å | moments at x = 0 and 1, in μB | Bader charges likewise", "nearest_atoms": ["Ir1 | 0.00 0.00 0.00 | 0.17 0.01 -0.01 | 0.00 0.27 | -0.95 -1.15", "C1 | -1.57 0.89 -0.18 | -0.11 -0.37 0.12 | 0.00 0.28 | -1.61 -2.06", "C2 | 0.42 -2.10 0.09 | -0.05 -0.04 -0.01 | 0.00 0.05 | -2.62 -2.56", "C3 | 2.03 0.68 0.09 | 0.07 0.03 0.01 | 0.00 0.01 | -2.62 -2.55", "Si1 | 0.66 1.84 0.94 | -0.01 0.03 -0.03 | 0.00 0.02 | 2.73 2.67", "Si2 | -1.28 -1.49 0.94 | -0.08 0.17 -0.09 | 0.00 0.04 | 2.73 2.78", "Si3 | 2.01 -1.16 0.80 | -0.01 -0.01 0.01 | 0.00 0.03 | 2.82 2.79", "Si4 | 1.92 0.68 -1.83 | 0.00 0.00 0.01 | 0.00 0.00 | 2.84 2.82"]}, "curves_in_HSE06": {"columns": "x | Q in u½Å | the cell's energy in eV above its own minimum, of Ir_i(+1) | of Ir_i(0). Brackets mark a point that the curve leaves out, as one charge's electrons are changing their state there or before it, and a dash one that wasn't obtained.", "points": ["-1.59 | -5.25 | 2.591 | (3.324)", "-1.18 | -3.89 | 1.403 | (2.192)", "-0.79 | -2.61 | 0.614 | 1.396", "-0.42 | -1.38 | 0.164 | 0.852", "0.00 | 0.00 | 0.000 | 0.449", "0.25 | 0.82 | 0.051 | 0.278", "0.50 | 1.65 | 0.193 | 0.143", "0.75 | 2.47 | 0.405 | 0.043", "1.00 | 3.30 | 0.671 | 0.000", "1.47 | 4.86 | (1.412) | 0.322", "1.61 | 5.32 | (1.785) | 0.637", "1.82 | 6.01 | – | 1.475", "1.99 | 6.57 | – | 2.692"]}, "host_crystal": {"primitive_cell_Å": ["3.0779 0.0000 0.0000", "-1.5390 2.6655 0.0000", "0.0000 0.0000 10.0772"], "supercell_matrix": [[0, 4, 0], [2, -1, -1], [-5, -2, 0]], "nearest_image_Å": 12.3, "means_over_directions_in_r²SCAN": {"optical_permittivity": 6.64, "static_permittivity": 10.0, "mean_longitudinal_optical_phonon_meV": 121}, "masses_of_one_band_and_valley_in_HSE06": {"electron": {"density_of_states": 0.35, "harmonic_mean": 0.34}, "hole": {"density_of_states": 1.6, "harmonic_mean": 0.68}}}, "notes_on_the_results": {"notes_with_values_in_HSE06_unless_they_name_another_method": ["In HSE06, HISS and r²SCAN the range of the hole's barrier includes an extension from a point at which two orbitals seem to mix, which tends to be too high.", "In DD-r²SCAN and HISS the level stops moving along the line before it reaches the conduction band. An excited state, which an extended curve may follow, or other motions could still take it there, so this doesn't show that electrons are captured slowly.", "In DD-r²SCAN the level stops moving along the line before it reaches the valence band. An excited state, which an extended curve may follow, or other motions could still take it there, so this doesn't show that holes are captured slowly."]}, "run_times": ["HSE06 relaxation and search for lower electronic states in our DFT code, 3 runs (161 atoms): 22 to 31 s each on one H100.", "HSE06 in our DFT code: both charges' relaxations, the points of both curves, and the searches for lower electronic states (161 atoms): 167 s on one H100.", "HSE06 relaxation of the perfect supercell, and band edges in the primitive cell, in our DFT code (160 atoms): 12 s on one H200.", "HSE06 electron–phonon couplings with the band edges in our DFT code (161 atoms): 112 s on one H100.", "DD-r²SCAN in our DFT code: both charges' relaxations, the points of both curves, and the searches for lower electronic states (161 atoms): 334 s on one H100.", "DD-r²SCAN relaxation of the perfect supercell, and band edges in the primitive cell, in our DFT code (160 atoms): 17 s on one H200.", "HISS in our DFT code: both charges' relaxations, the points of both curves, and the searches for lower electronic states (161 atoms): 222 s on one H100.", "HISS relaxation of the perfect supercell, and band edges in the primitive cell, in our DFT code (160 atoms): 33 s on one H200.", "r²SCAN in our DFT code: both charges' relaxations, the points of both curves, and the searches for lower electronic states (161 atoms): 2,931 s on 32 vCPUs (Intel Xeon).", "r²SCAN relaxation of the perfect supercell, and band edges in the primitive cell, in our DFT code (160 atoms): 28 s on 32 vCPUs (AMD EPYC)."]}